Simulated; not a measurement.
{"material": "amorphous SiO₂/largely crystalline HfO₂ with an oxide layer of 50% Sn and 50% Ti, at 10.9×10¹⁴ cations/cm²", "family": "thinner and thicker dipole layers between amorphous silica and largely crystalline hafnia", "design": {"dopant": "Ti", "codopant": "Sn", "share": 50, "cations": 12}, "added_cations_1e14_per_cm2": {"Sn": 5.44, "Ti": 5.44}, "method": "Learned potentials made this structure. NEP89 quenched the two films, and PET-MAD relaxed them, and then, with every mass set to 25 u, melted the middle of the stack at 5000 K, held it at 3200 K for 4.5 ps, cooled it to 1400 K in 9 ps and then to 100 K, and relaxed it. r²SCAN at 500 eV (PAW, Γ point, dipole correction) then relaxed it for up to 12 steps, towards 0.12 eV/Å. Atoms tagged 0 stayed where the potentials put them, and those tagged 2 moved as one body. The undoped stacks' and crystalline oxides' values were calculated beforehand in the DFT code, with the same PAW files. A threshold shift is the vacuum step of a blank, which is the same stack with a layer of HfO₂, less this stack's. The blank's layer has as many cations as this one. What HSE06 adds to the blank is taken from a blank with eight. No cell was tested for whether bonds still join the silica to the hafnia.", "check_against_measurements": "At this dose the method failed its check. With La, Al and Y, mean shifts from the blank were 0.37 V off, where predicting no shift gives 0.29, though the three came out in the measured order. From the stack with no layer, which wasn't the check's zero, they were 0.20 V off. The measured values were interpolated or scaled from other doses, and the other elements and quantities are unchecked at this one. No measured shift was compared for Sn. Measured with Ti alone, in other stacks: about +0.25 V for 1 nm of its oxide (Maeng et al., Applied Physics Letters 96, 082905, 2010).", "limits": "There is no silicon channel, gate metal or fixed charge, and the layer was put at the interface by hand. The potentials have no explicit long-range electrostatics. PET-MAD's energies favour large dipoles more than r²SCAN's do, so it probably exaggerates differences between layers. The slab's free faces can set its gap. The melt's height is fixed by an assumed volume for each oxide, which the added thickness mostly repeats.", "note": "This is one small glass. Its step scatters from glass to glass by 0.6 to 1.2 V, depending on the layer, so only the mean of many is a prediction. A state's shares are as the DFT code divides it among the atoms, and another division would give other shares.", "zero_of_the_shifts": "The blank only adds HfO₂ to HfO₂, which should shift nothing, yet its vacuum step lies 0.41 ± 0.05 V from that of the stack with no layer, for an unknown cause. So the zero of these shifts is unsure by about that much, and those from the blank were mostly more negative than the measured ones. This layer's mean shift is negative from the blank and positive from the stack with no layer, so the calculation doesn't show which way it moves a threshold.", "threshold_shift_of_all_cells_V": {"mean": -0.137, "standard_error": 0.065, "cells": 120, "mean_from_the_stack_with_no_layer": 0.294}, "r2SCAN": {"vacuum_step_hafnia_less_silica_eV": -1.135, "slab_gap_eV": 0.976, "highest_filled_state_shares": {"O": 0.95, "Si": 0.0, "Hf": 0.01, "Ti": 0.02, "Sn": 0.01}, "lowest_empty_state_shares": {"O": 0.53, "Si": 0.02, "Hf": 0.0, "Ti": 0.01, "Sn": 0.43}, "threshold_shift_V": 0.087, "largest_force_left_eV_per_angstrom": 0.576, "dopants": {"Sn": {"effective_coordination_number": 4.87, "oxygen_bond_angstrom": 2.028, "share_of_its_oxygens_on_Si": 0.27, "share_of_its_oxygens_on_Hf": 0.32}, "Ti": {"effective_coordination_number": 4.3, "oxygen_bond_angstrom": 1.865, "share_of_its_oxygens_on_Si": 0.32, "share_of_its_oxygens_on_Hf": 0.27}}, "Si_O_Si_bridges": 41, "oxygens_on_one_Si": 14, "O_O_bonds": 0}, "structure_from_the_learned_potentials": {"cell_angstrom": [10.5, 10.5, 30.0], "elements": "O O Si O O Si O O O O Si Si O Si O O Si Si Si O Si O O O Si Si O O O O Si Si O O O O Si O O O O O Si O Si Si O Si O O O O Si O O O O O O O O Si O Si Si Si O O Si O O O O O Hf O O O O O O Hf Hf Hf Hf O Hf Hf O O O O O O O Hf O Hf O O O O O O Hf O Hf Hf O O Hf O Hf O O O O O Hf Hf Hf O O Hf O O O Hf O O O Hf Hf O O Hf O O O O Hf Hf O O O O O O O O Ti O O Ti Sn O Sn O O O O O O O Sn O Ti O O Sn Ti O Ti O O O Ti Sn Sn O", "tags": "100111001101111001110010100101000110100000010100001100010110011111110101211221212111122111112222212112211222112221221111111122221112212212112222111111111111111111111111111111111111", "positions_angstrom": [[0.034, 8.589, 9.934], [4.109, 6.675, 7.217], [1.584, 4.051, 7.74], [7.885, 2.627, 16.849], [6.335, 6.193, 11.118], [2.964, 3.764, 10.303], [2.352, 7.379, 5.464], [8.678, 5.124, 7.357], [3.466, 2.394, 9.592], [8.952, 3.636, 9.474], [1.629, 8.667, 6.184], [10.245, 7.546, 11.184], [2.086, 0.552, 11.946], [1.436, 9.114, 9.302], [3.972, 8.354, 16.553], [1.655, 8.47, 7.81], [7.398, 9.168, 8.273], [3.114, 9.918, 11.377], [5.414, 10.269, 12.903], [9.99, 9.37, 14.514], [3.836, 0.393, 6.042], [2.869, 3.189, 7.272], [0.562, 7.988, 12.532], [0.127, 3.354, 7.576], [0.373, 8.062, 14.151], [7.943, 5.652, 5.993], [7.91, 9.407, 5.173], [2.44, 8.696, 10.528], [6.96, 10.434, 7.353], [4.103, 0.042, 10.223], [5.672, 6.67, 7.637], [6.789, 10.482, 5.732], [5.194, 10.15, 5.492], [1.776, 0.224, 9.047], [4.039, 9.455, 12.606], [5.534, 3.272, 6.398], [7.655, 6.355, 12.092], [0.074, 8.82, 5.696], [6.182, 8.06, 8.332], [6.534, 6.389, 6.305], [7.602, 4.289, 5.121], [2.514, 9.981, 5.79], [3.943, 3.288, 6.042], [7.23, 1.329, 10.703], [9.007, 8.393, 5.899], [2.349, 8.126, 16.476], [3.984, 0.674, 7.647], [2.973, 6.073, 6.211], [8.116, 2.613, 7.024], [3.692, 1.853, 5.288], [9.035, 10.459, 12.049], [1.694, 4.221, 9.366], [9.042, 3.619, 7.872], [3.614, 4.779, 5.388], [7.008, 1.477, 5.088], [4.03, 4.982, 10.238], [8.846, 6.849, 5.346], [1.82, 8.108, 14.906], [0.152, 6.026, 10.775], [8.65, 8.45, 7.497], [5.913, 5.393, 8.605], [3.306, 0.883, 9.096], [6.579, 9.606, 11.995], [7.726, 10.34, 11.112], [6.506, 2.284, 11.793], [5.648, 5.027, 10.225], [8.637, 7.528, 11.488], [6.065, 3.598, 10.929], [7.038, 2.917, 5.858], [7.901, 9.589, 9.706], [1.665, 5.462, 6.962], [6.877, 7.368, 16.326], [0.32, 6.085, 24.906], [10.381, 2.188, 17.487], [2.347, 4.349, 20.726], [7.96, 7.826, 22.897], [5.24, 0.831, 23.092], [9.025, 6.081, 21.196], [8.004, 2.575, 24.852], [3.834, 9.718, 21.273], [0.314, 2.585, 24.911], [4.942, 9.588, 19.572], [2.226, 7.744, 20.803], [10.02, 6.075, 19.389], [4.993, 6.212, 19.684], [0.313, 9.588, 24.912], [6.712, 4.326, 24.479], [7.577, 7.887, 20.768], [9.04, 9.605, 21.104], [6.046, 4.45, 19.385], [3.576, 4.605, 15.883], [3.785, 6.034, 21.305], [7.96, 4.324, 22.894], [8.004, 9.572, 24.858], [5.239, 4.331, 23.089], [1.462, 7.836, 24.483], [10.489, 0.833, 23.095], [2.308, 0.744, 20.758], [2.71, 7.842, 22.896], [8.902, 4.207, 19.342], [3.276, 0.705, 16.086], [7.96, 0.823, 22.899], [5.239, 7.834, 23.091], [7.259, 6.659, 13.618], [1.855, 0.809, 17.449], [10.487, 7.836, 23.096], [4.124, 2.582, 23.378], [6.71, 7.827, 24.482], [3.234, 0.361, 18.996], [4.99, 2.622, 17.76], [1.46, 0.836, 24.486], [8.009, 6.07, 24.852], [9.375, 2.58, 23.38], [6.509, 2.696, 21.116], [5.563, 2.579, 24.906], [2.755, 9.587, 24.856], [9.212, 5.748, 17.276], [5.778, 0.958, 19.615], [7.552, 4.38, 20.822], [10.175, 9.372, 19.367], [10.167, 2.554, 19.554], [1.257, 9.513, 21.012], [2.006, 6.703, 17.147], [7.454, 0.923, 20.852], [2.711, 4.334, 22.893], [2.76, 6.086, 24.847], [2.758, 2.589, 24.855], [9.377, 6.08, 23.38], [3.636, 7.849, 19.419], [1.185, 5.971, 21.001], [0.71, 0.722, 19.332], [9.373, 9.583, 23.384], [6.709, 0.826, 24.483], [6.478, 9.583, 21.029], [5.567, 6.08, 24.903], [4.127, 6.083, 23.374], [6.481, 6.171, 21.127], [10.489, 4.331, 23.095], [3.469, 4.86, 19.063], [9.356, 9.966, 17.554], [1.465, 4.334, 24.481], [4.123, 9.583, 23.382], [5.562, 9.579, 24.91], [2.71, 0.84, 22.9], [2.457, 2.748, 17.507], [3.779, 2.643, 20.936], [8.803, 7.765, 19.21], [8.478, 1.21, 19.16], [9.058, 2.497, 21.308], [8.141, 0.873, 15.197], [9.356, 0.4, 13.817], [5.639, 2.77, 14.978], [0.196, 1.503, 13.926], [1.59, 2.136, 12.758], [2.171, 4.858, 14.257], [8.358, 4.359, 15.071], [8.264, 6.381, 15.358], [6.096, 7.874, 19.246], [8.491, 4.962, 11.969], [5.301, 1.358, 12.476], [0.774, 7.706, 19.316], [0.838, 4.405, 15.915], [7.544, 2.503, 13.04], [1.548, 9.322, 17.242], [9.556, 3.849, 16.682], [6.491, 10.196, 17.363], [9.851, 4.359, 10.953], [0.188, 3.121, 11.908], [2.652, 3.443, 11.82], [5.753, 8.928, 16.016], [5.141, 2.737, 19.481], [2.545, 2.749, 14.251], [8.105, 0.678, 17.266], [0.866, 4.435, 18.98], [10.049, 6.765, 14.644], [1.252, 2.617, 20.882], [7.353, 2.678, 14.913], [3.936, 2.566, 15.979], [2.228, 4.755, 17.408], [5.758, 10.071, 14.456]]}, "structure_after_r2SCAN": {"cell_angstrom": [10.5, 10.5, 30.0], "elements": "O O Si O O Si O O O O Si Si O Si O O Si Si Si O Si O O O Si Si O O O O Si Si O O O O Si O O O O O Si O Si Si O Si O O O O Si O O O O O O O O Si O Si Si Si O O Si O O O O O Hf O O O O O O Hf Hf Hf Hf O Hf Hf O O O O O O O Hf O Hf O O O O O O Hf O Hf Hf O O Hf O Hf O O O O O Hf Hf Hf O O Hf O O O Hf O O O Hf Hf O O Hf O O O O Hf Hf O O O O O O O O Ti O O Ti Sn O Sn O O O O O O O Sn O Ti O O Sn Ti O Ti O O O Ti Sn Sn O", "tags": "100111001101111001110010100101000110100000010100001100010110011111110101211221212111122111112222212112211222112221221111111122221112212212112222111111111111111111111111111111111111", "positions_angstrom": [[0.02, 8.58, 9.806], [4.109, 6.675, 7.217], [1.584, 4.051, 7.74], [7.461, 2.692, 16.6], [6.201, 6.22, 11.061], [2.833, 3.857, 10.388], [2.352, 7.379, 5.464], [8.678, 5.124, 7.357], [3.282, 2.394, 9.799], [8.97, 3.609, 9.493], [1.629, 8.667, 6.184], [10.186, 7.522, 10.994], [2.014, 0.428, 11.732], [1.437, 9.125, 9.249], [3.987, 8.128, 16.146], [1.655, 8.47, 7.81], [7.398, 9.168, 8.273], [3.14, 9.834, 11.255], [5.394, 10.278, 12.785], [9.679, 8.784, 14.493], [3.836, 0.393, 6.042], [2.869, 3.189, 7.272], [0.511, 8.065, 12.294], [0.127, 3.354, 7.576], [0.326, 7.757, 13.872], [7.943, 5.652, 5.993], [7.91, 9.407, 5.173], [2.478, 8.622, 10.408], [6.96, 10.434, 7.353], [4.11, 0.035, 10.146], [5.672, 6.67, 7.637], [6.789, 10.482, 5.732], [5.194, 10.15, 5.492], [1.751, 0.24, 9.026], [4.02, 9.445, 12.53], [5.534, 3.272, 6.398], [7.566, 6.446, 11.911], [0.074, 8.82, 5.696], [6.182, 8.06, 8.332], [6.534, 6.389, 6.305], [7.602, 4.289, 5.121], [2.514, 9.981, 5.79], [3.943, 3.288, 6.042], [7.282, 1.356, 10.649], [9.007, 8.393, 5.899], [2.358, 7.954, 16.116], [3.984, 0.674, 7.647], [2.973, 6.073, 6.211], [8.116, 2.613, 7.024], [3.692, 1.853, 5.288], [8.982, 10.426, 12.087], [1.624, 4.244, 9.372], [9.042, 3.619, 7.872], [3.614, 4.779, 5.388], [7.008, 1.477, 5.088], [3.948, 5.009, 10.247], [8.846, 6.849, 5.346], [1.791, 7.754, 14.558], [0.088, 5.956, 10.743], [8.65, 8.45, 7.497], [5.913, 5.393, 8.605], [3.267, 0.922, 9.085], [6.536, 9.601, 11.86], [7.72, 10.356, 11.061], [6.441, 2.312, 11.645], [5.562, 5.036, 10.166], [8.577, 7.53, 11.227], [5.978, 3.574, 10.741], [7.038, 2.917, 5.858], [7.964, 9.622, 9.672], [1.665, 5.462, 6.962], [6.97, 7.546, 16.078], [-0.18, 6.318, 24.559], [9.865, 2.403, 17.193], [1.944, 4.564, 20.4], [7.46, 8.06, 22.55], [4.74, 1.064, 22.746], [8.607, 6.288, 20.777], [7.505, 2.808, 24.505], [3.358, 9.9, 20.941], [-0.185, 2.818, 24.564], [4.538, 9.778, 19.293], [1.822, 8.029, 20.446], [9.747, 6.413, 19.021], [4.59, 6.409, 19.329], [-0.187, 9.821, 24.566], [6.212, 4.559, 24.132], [7.164, 8.095, 20.42], [8.558, 9.825, 20.858], [5.719, 4.704, 18.988], [3.194, 4.556, 15.322], [3.331, 6.229, 20.919], [7.46, 4.557, 22.547], [7.504, 9.804, 24.511], [4.739, 4.564, 22.742], [0.962, 8.07, 24.137], [9.99, 1.066, 22.748], [1.938, 0.996, 20.438], [2.21, 8.075, 22.55], [8.533, 4.411, 18.849], [3.268, 0.584, 15.926], [7.46, 1.056, 22.552], [4.739, 8.067, 22.744], [7.219, 6.896, 13.401], [1.597, 0.651, 17.088], [9.988, 8.069, 22.75], [3.624, 2.815, 23.031], [6.211, 8.06, 24.135], [2.866, 0.444, 18.677], [4.69, 2.875, 17.448], [0.96, 1.069, 24.14], [7.509, 6.304, 24.505], [8.876, 2.813, 23.034], [6.092, 2.942, 20.694], [5.063, 2.812, 24.559], [2.256, 9.82, 24.51], [9.212, 6.056, 16.899], [5.366, 1.166, 19.257], [7.193, 4.618, 20.429], [9.754, 9.721, 19.176], [9.827, 2.738, 19.271], [0.787, 9.794, 20.693], [1.936, 6.636, 16.945], [7.01, 1.111, 20.511], [2.211, 4.567, 22.546], [2.261, 6.319, 24.5], [2.258, 2.822, 24.508], [8.878, 6.313, 23.033], [3.255, 8.06, 19.089], [0.774, 6.221, 20.528], [0.466, 1.004, 18.96], [8.874, 9.816, 23.037], [6.209, 1.059, 24.137], [6.029, 9.78, 20.718], [5.067, 6.313, 24.556], [3.628, 6.316, 23.028], [6.044, 6.389, 20.763], [9.99, 4.564, 22.748], [3.17, 4.822, 18.733], [9.56, 10.297, 17.146], [0.965, 4.566, 24.135], [3.623, 9.816, 23.035], [5.062, 9.812, 24.563], [2.21, 1.073, 22.553], [2.098, 2.681, 16.951], [3.358, 2.812, 20.625], [8.465, 8.064, 18.898], [8.291, 1.148, 18.935], [8.597, 2.795, 20.913], [8.145, 1.0, 14.918], [9.28, -0.01, 13.886], [5.396, 2.798, 14.649], [0.338, 0.819, 13.997], [1.267, 1.748, 12.704], [1.77, 4.325, 13.918], [7.973, 4.558, 14.963], [8.304, 6.597, 15.036], [5.712, 8.082, 18.85], [8.366, 5.018, 11.844], [5.269, 1.348, 12.305], [0.426, 8.069, 18.919], [0.49, 4.336, 15.495], [7.416, 2.722, 12.864], [1.58, 9.236, 16.688], [9.036, 4.091, 16.626], [6.56, 10.348, 17.072], [9.758, 4.326, 10.991], [0.005, 3.067, 12.201], [2.388, 3.773, 11.961], [5.715, 8.995, 15.902], [4.75, 3.018, 19.187], [2.349, 2.398, 14.029], [8.107, 0.893, 16.963], [0.545, 4.551, 18.596], [10.075, 6.324, 14.024], [0.833, 2.853, 20.625], [7.127, 2.804, 14.685], [3.787, 2.453, 15.728], [1.93, 4.68, 17.034], [5.786, 10.125, 14.321]]}, "run_times": ["melt and quench of 2 cells with the learned potential PET-MAD, 64 runs (180 atoms): 2,502 to 6,397 s each on 4 vCPUs (AMD EPYC, Intel Xeon).", "r²SCAN relaxation, 127 runs (180 atoms): 124 to 801 s each on 16 vCPUs (AMD EPYC, Intel Xeon).", "HSE06 single point, 4 runs (180 atoms): 538 to 1,555 s each on 16 vCPUs (AMD EPYC, Intel Xeon)."]}